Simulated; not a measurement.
{"formula": "La2RuPd", "space_group": "P4/mmm", "property": "orbital make-up of the electronic states", "method": {"name": "r²SCAN, with Löwdin's projections of the states", "program": "our DFT code", "known_error": "In our tests on 61 crystals, our DFT code and VASP agreed within 0.05 eV on a centre and 1 point on a share nine times in ten, but another choice of orbitals often changes a share by 10 to 60% of itself, and typically moves a centre by 0.1 eV, or by 0.3 for an early metal's d and 0.7 for a metal's p."}, "notes": ["Our DFT code projects the states on free atoms' orbitals, made orthogonal by Löwdin's method, and our own script averages over energy, so counts and shares are approximate.", "A shell's centre is the mean energy of the middle 80% of its filled states, over all its element's atoms, and its marks are the means around their 10% and 90% points. Its count includes its share of the bonds, so a formally empty shell has one too.", "Energies are from the Fermi level, and states are counted down to −12 eV, or −17 for La 5d. A shell may have gaps between its marks, so its centre is a mean and needn't be a level. Weight in a distant band can pull a mark far out, and the centre too.", "Densities of states are of both spins, and are converged to about 5%, except beside narrow peaks and in dips. Those at the Fermi level are averaged over about 0.1 eV, so beside a steep edge they take in its tail.", "The rest of the states lies in shells that aren't named, such as most elements' outer s, or in no orbital, as between the atoms. Most metals' empty p shells aren't projected on, so their neighbours' counts and shares take in part of that weight.", "The d shell of La is wide enough to take in part of the neighbours' states, so its weight in the filled states and at the Fermi level can be too high.", "The f shell of La is empty in the free atom, so its count is mixed in from other states, and its weight in the filled states and at the Fermi level depends much on the projection."], "structure": {"cell": {"a": 3.558, "c": 7.423}, "sites": [["La", "2g", 0, 0, 0.2381], ["Ru", "1c", 0.5, 0.5, 0], ["Pd", "1d", 0.5, 0.5, 0.5]], "relaxed_in": "r²SCAN", "starting_structure": "a calculated one from the Alexandria database"}, "values": {"filled_shells": {"La 5d": {"electrons_per_atom": 2.1, "centre_eV": -2.23, "lower_mark_eV": -3.6, "upper_mark_eV": -0.7}, "La 4f": {"electrons_per_atom": 0.2, "centre_eV": -1.7, "lower_mark_eV": -3.2, "upper_mark_eV": -0.5}, "Ru 4d": {"electrons_per_atom": 7.4, "centre_eV": -1.67, "lower_mark_eV": -2.8, "upper_mark_eV": -0.9}, "Pd 4d": {"electrons_per_atom": 9.3, "centre_eV": -3.02, "lower_mark_eV": -3.6, "upper_mark_eV": -1.9}}, "states_at_the_fermi_level_per_eV_per_atom": 0.25, "mean_states_per_eV_per_atom_in_ranges_from_the_fermi_level": {"−1.5 to 0 eV": 0.95, "−0.3 to 0 eV": 0.26, "0 to 0.3 eV": 0.26, "0 to 1.5 eV": 0.8}, "shares_at_the_fermi_level_percent": {"La 5d": 43, "Ru 4d": 21, "La 4f": 6, "Pd 4d": 5, "the rest": 25}, "states_at_the_fermi_level_per_eV_per_atom_of_its_element": {"La 5d": 0.21, "La 4f": 0.028, "Ru 4d": 0.2, "Pd 4d": 0.049}}, "ground_state": {"method": "r²SCAN", "program": "our DFT code", "energy_above_hull_meV_per_atom": 58, "magnetic_order": "none"}, "notes_on_the_results": {"notes": ["Within 1.5 eV of the Fermi level the density of states, per eV and atom and averaged over about 0.1 eV, is highest (1.98) at −1.35 eV. Within 1.5 eV of the Fermi level it is lowest (0.23) at −0.05 eV."]}, "run_times": {"this_property": ["Our DFT code, r²SCAN single point with density of states (4 atoms, 500 k-points, 2,916-point k-mesh for the density of states): 20 s on 4 vCPUs (AMD EPYC)."]}}